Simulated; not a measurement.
{"property": "migration barrier, by several methods", "host": "ZnSe", "host_structure": "zinc-blende", "defect": "interstitial C", "charge": 0, "unpaired_electrons": 2, "definition": "The highest point of the lowest path that was found on which the guest can travel without end in at least one direction, counted from the defect's lowest form (a form is a relaxed local minimum), at a fixed charge and spin. As for diffusion in equilibrium, the path needn't pass through that form, though a guest that starts there has to get out of it first. The guest may take a host atom's site while that atom stays beside it (within 3.3 Å for the lowest form, unless the path has a lower one, and about 4.7 Å on the way, or 0.3 Å more in the larger cell). It leaves out the energy to form the defect, and any trapping at others. That path is r²SCAN's, for travel in all three dimensions, to within about 0.05 eV. A rough first look in r²SCAN tried the charges +4, +2, 0 and −2. This one was taken as the lowest of those over part of the gap. It needn't be the stable one at a given Fermi level.", "in_every_method": "The structures are r²SCAN's, in fixed supercells on the host's r²SCAN lattice, and the other methods' values are at those. A method shares the doubts of those that it builds on. There is no zero-point, thermal or spin–orbit term, and the two functionals have no added dispersion term. The number of unpaired electrons is held.", "check_against_measurements": "Only the two functionals were set against measurements of anything like this defect. The search can miss a lower form or path, which no later method would mend, and a measured barrier can include trapping or be along a harder direction.", "methods": [{"method": "r²SCAN", "program": "dft", "how": "Plane-wave PAW DFT, on the host's r²SCAN lattice, with the supercell fixed and all atoms free. Forms were relaxed from many starts and joined by climbing-image elastic bands, in r²SCAN at 420 eV, in 64 sites with 2×2×2 k-points. The search then went on from its low forms and hops in 128 sites with one mean-value k-point. In all it took 175 relaxations and 136 bands in r²SCAN. r²SCAN's barrier is from single points on the deciding structures, at 520 eV with 2×2×2 k-points. Those runs were made earlier, and aren't among the times below.", "known_error": "It missed 10 loosely measured barriers of interstitials, most in nitrides, by 0.43 eV on average (at worst 1.15 too low).", "doubts": ["Some of these results are doubtful; see the notes after them."], "barrier_eV": 1.39, "notes_on_the_results": {"doubts": ["If the spin changes on the way, to 0 unpaired electrons, the barrier in r²SCAN could be as low as 0.99 eV. The crossing between the spins wasn't calculated.", "If the spin changes on the way, to 0 unpaired electrons, the barrier in HSE06 could be as low as 0.88 eV. The crossing between the spins wasn't calculated. That was in the earlier runs, in which HSE06 also relaxed the structures.", "In r²SCAN, in the smaller cell, this record's own spin lies at only 0.86 eV at the highest saddle of the path with 0 unpaired electrons. So the search may have missed a lower path that needs no change of spin, though that path wasn't followed in this spin, and could be higher elsewhere."]}}, {"method": "HSE06", "program": "dft", "how": "r²SCAN's value, plus the change from r²SCAN to HSE06 in self-consistent single points, in 64 sites at 520 eV with 2×2×2 k-points.", "known_error": "With its own structures it did about as well as r²SCAN on those.", "barrier_eV": 1.46}, {"method": "RPA+ on r²SCAN's orbitals", "program": "dft", "how": "r²SCAN's value, plus the change from r²SCAN to exact exchange with random-phase correlation and a local short-range correction, evaluated once on r²SCAN's orbitals. That is for the whole cell of 64 sites at 500 eV, without the cores' correlation, at the one k-point (½, ½, 0).", "known_error": "It wasn't checked on this sort of defect, and was no nearer than r²SCAN to other guests' measured barriers. Another k-point moved its change by up to 0.24 eV in a test with a small gap, and by 0.03 or less in four others.", "barrier_eV": 1.31, "each_run_with_its_scf": ["44.1 minutes on 32 vCPUs, with 33 GiB", "44.7 minutes on 32 vCPUs, with 33 GiB"]}, {"method": "RPA+ on HSE06's orbitals", "program": "dft", "how": "HSE06's value, plus the change from HSE06 to exact exchange with random-phase correlation and a local short-range correction, evaluated once on HSE06's orbitals. That is for the whole cell of 64 sites at 500 eV, without the cores' correlation, at the one k-point (½, ½, 0).", "known_error": "It wasn't checked on this sort of defect, and was no nearer than r²SCAN to other guests' measured barriers. Other k-points moved its change by up to 0.05 eV in five hops in Si and Ge.", "barrier_eV": 1.32, "each_run_with_its_scf": ["64.7 minutes on 60 vCPUs, with 49 GiB", "69.2 minutes on 60 vCPUs, with 49 GiB"]}, {"method": "CCSD(T) embedded in RPA+", "program": "dft", "how": "The value in RPA+ on HSE06's orbitals, plus the change when coupled cluster with singles, doubles and perturbative triples replaces it for 42 electrons on and around 1 C, 1 Se and 2 Zn, in the same cell and at the same k-point. It keeps about 8 to 11 virtual natural orbitals for each occupied one, with an MP2 correction for more. The rest of the crystal stays in RPA+.", "known_error": "It wasn't checked on this sort of defect, and was no nearer than r²SCAN to other guests' measured barriers. A larger region or more virtual orbitals moved it by up to 0.03 eV in five simple closed-shell hops.", "doubts": ["Some of these results are doubtful; see the notes after them."], "barrier_eV": 1.35, "each_run_with_its_scf_and_rpa": ["128.7 minutes on 60 vCPUs, with 58 GiB", "120.3 minutes on 60 vCPUs, with 57 GiB"], "notes_on_the_results": {"doubts": ["The program warned of embedding_orbital_count_uncertain, as given below."]}}], "warnings_in_those_runs": {"correlation_precision": "With these settings, the correlated method runs partly below double precision.", "embedding_orbital_count_uncertain": "The ccsd_t region doesn't have a well-defined number of occupied orbitals, so its energy can jump between runs."}, "structures": {"about": "r²SCAN's places in the smaller cell, in Å, of the atoms near the change, at the minimum and then at the saddle, where like atoms are paired by nearness. The saddle needn't lie beside the minimum, so the arrows needn't show a single hop, and an atom's periodic image may be nearer to the guest than the place that is shown. A star marks CCSD(T)'s region.", "unit_cell_ang": [[5.666, 0.0, 0.0], [0.0, 5.666, 0.0], [0.0, 0.0, 5.666]], "supercell_ang": [[0.0, -11.332, 0.0], [-11.332, 0.0, 0.0], [0.0, 0.0, -11.332]], "atoms": ["C* 0.00 0.00 0.00 → -0.23 1.10 -0.75", "Se* 0.00 -1.82 0.01 → 0.00 -1.15 0.06", "Zn* -1.32 0.67 1.33 → -1.38 0.55 1.26", "Zn* 1.33 0.66 -1.32 → 1.57 0.43 -1.42", "Zn -1.45 3.30 -1.45 → -1.39 3.11 -1.30", "Se -0.03 1.93 -2.90 → 0.00 1.91 -2.99", "Se -2.90 1.93 -0.03 → -3.04 1.89 0.04"]}, "run_times": ["r²SCAN single point, in the DFT code, 2 runs (65 atoms): 55 to 61 s each on 16 vCPUs (AMD EPYC).", "HSE06 single point, in the DFT code, 2 runs (65 atoms): 398 to 419 s each on 16 vCPUs (AMD EPYC).", "RPA+ single point on r²SCAN's orbitals, in the DFT code, 2 runs (65 atoms): 2,651 to 2,684 s each on 32 vCPUs (AMD EPYC).", "RPA+ single point on HSE06's orbitals, in the DFT code, 2 runs (65 atoms): 3,881 to 4,153 s each on 60 vCPUs (Intel Xeon).", "CCSD(T) within RPA+ single point on HSE06's orbitals, in the DFT code, 2 runs (65 atoms): 7,221 to 7,722 s each on 60 vCPUs (Intel Xeon)."]}